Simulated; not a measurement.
{"material": "amorphous SiO₂/largely crystalline HfO₂ with an oxide layer of 50% Mg and 50% Zr", "family": "dipole layers between amorphous silica and largely crystalline hafnia", "design": {"dopant": "Zr", "codopant": "Mg", "share": 50}, "added_cations_1e14_per_cm2": {"Mg": 3.63, "Zr": 3.63}, "method": "Learned potentials made this structure. NEP89 quenched the two films, and PET-MAD relaxed them, and then, with every mass set to 25 u, melted the middle of the stack at 5000 K, held it at 3200 K for 4.5 ps, cooled it to 1400 K in 9 ps and then to 100 K, and relaxed it. r²SCAN at 500 eV (PAW, Γ point, dipole correction) then relaxed it for up to 12 steps, towards 0.12 eV/Å. Atoms tagged 0 stayed where the potentials put them, and those tagged 2 moved as one body. The undoped stacks' and crystalline oxides' values were calculated beforehand in the DFT code, with the same PAW files. A threshold shift is the vacuum step of a blank, which is the same stack with a layer of HfO₂, less this stack's.", "check_against_measurements": "This method missed its check: for six elements, differences between mean shifts were 0.32 V off, where 0.25 was allowed and predicting no change gives 0.44. That supports a large change's direction, and not its size. The other quantities are unchecked. No measured shift was compared for Zr.", "limits": "There is no silicon channel, gate metal or fixed charge, and the layer was put at the interface by hand. The potentials have no explicit long-range electrostatics. PET-MAD's energies favour large dipoles more than r²SCAN's do, so it probably exaggerates differences between layers. The slab's free faces can set its gap. The melt's height is fixed by an assumed volume for each oxide, which the added thickness mostly repeats.", "note": "This is one small glass. Its step scatters from glass to glass by 0.6 to 1.2 V, depending on the layer, so only the mean of many is a prediction. A state's shares are as the DFT code divides it among the atoms, and another division would give other shares.", "zero_of_the_shifts": "The blank only adds HfO₂ to HfO₂, which should shift nothing, yet its vacuum step lies 0.26 ± 0.05 V from that of the stack with no layer, for an unknown cause. So the zero of these shifts is unsure by about that much, and those from the blank were mostly more negative than the measured ones. This layer's mean shift is negative from the blank and positive from the stack with no layer, so the calculation doesn't show which way it moves a threshold.", "threshold_shift_of_all_cells_V": {"mean": -0.186, "standard_error": 0.068, "cells": 127, "mean_from_the_stack_with_no_layer": 0.075}, "r2SCAN": {"vacuum_step_hafnia_less_silica_eV": -0.911, "slab_gap_eV": 4.344, "highest_filled_state_shares": {"O": 0.95, "Si": 0.0, "Hf": 0.05, "Zr": 0.0, "Mg": 0.0}, "lowest_empty_state_shares": {"O": 0.33, "Si": 0.02, "Hf": 0.04, "Zr": 0.61, "Mg": 0.0}, "threshold_shift_V": -0.765, "largest_force_left_eV_per_angstrom": 0.089, "dopants": {"Mg": {"effective_coordination_number": 4.03, "oxygen_bond_angstrom": 2.034, "share_of_its_oxygens_on_Si": 0.93, "share_of_its_oxygens_on_Hf": 0.07}, "Zr": {"effective_coordination_number": 4.83, "oxygen_bond_angstrom": 2.045, "share_of_its_oxygens_on_Si": 0.71, "share_of_its_oxygens_on_Hf": 0.18}}, "Si_O_Si_bridges": 38, "oxygens_on_one_Si": 20, "O_O_bonds": 0}, "structure_from_the_learned_potentials": {"cell_angstrom": [10.5, 10.5, 29.0], "elements": "O O O O Si O O Si Si Si O O Si O O O O Si Si O O O O O Si Si O Si O O O O O Si Si Si O Si Si Si Si O O O O O O Si O O O O O O O O O O Si Si Si O O Si O O Si O O O Si O O O Hf O O Hf O O O Hf O O Hf O Hf Hf O O O O Hf Hf Hf O O O Hf Hf O O O O O O O Hf Hf Hf Hf O O Hf Hf O O O O Hf O O Hf Hf O Hf O Hf O O O Hf O O O O O O Hf O O O O O Zr O Mg O Zr O O Zr Zr Mg O O O O O Mg Mg O O O", "tags": "01001011111001110110111010011010100000000111001001101010000100000110111021211212122221222112111221122222221111111222111112112112121212122222121111111111111111111111", "positions_angstrom": [[6.782, 2.084, 7.64], [6.713, 7.582, 10.505], [2.41, 1.189, 8.438], [6.141, 0.869, 5.4], [10.056, 5.418, 14.068], [6.708, 7.78, 6.669], [4.335, 7.72, 11.988], [9.636, 0.372, 14.531], [10.098, 5.109, 9.896], [4.323, 8.107, 13.676], [3.806, 9.636, 14.096], [4.824, 8.987, 5.521], [7.979, 6.825, 7.087], [4.848, 2.695, 12.019], [4.606, 6.176, 10.031], [0.575, 6.234, 10.673], [10.348, 5.186, 8.322], [2.504, 0.329, 9.844], [8.221, 7.264, 9.984], [9.706, 1.882, 8.043], [1.238, 0.67, 10.715], [9.257, 8.118, 10.922], [8.594, 5.687, 10.205], [5.014, 4.557, 7.837], [5.203, 1.141, 11.317], [10.426, 5.354, 6.707], [1.465, 5.712, 6.255], [3.408, 3.554, 11.593], [2.294, 9.248, 9.4], [2.702, 5.34, 8.533], [10.365, 3.688, 10.511], [10.083, 3.88, 6.15], [9.281, 1.351, 15.901], [9.359, 0.531, 8.877], [7.016, 2.098, 6.027], [4.957, 0.007, 6.129], [5.346, 5.989, 5.579], [6.513, 0.741, 8.497], [1.21, 9.049, 8.161], [5.143, 7.518, 6.188], [9.977, 2.309, 6.496], [4.251, 4.282, 14.156], [1.126, 7.908, 12.41], [3.062, 5.099, 12.02], [9.336, 6.486, 6.211], [7.905, 10.429, 8.516], [3.834, 0.507, 10.743], [2.366, 6.455, 7.406], [0.948, 1.643, 6.161], [6.044, 0.354, 12.412], [6.128, 1.27, 9.983], [7.331, 5.355, 7.276], [9.438, 6.377, 12.881], [8.602, 1.874, 5.687], [3.796, 3.593, 10.008], [1.222, 7.476, 7.951], [6.362, 3.542, 5.627], [3.753, 7.246, 7.052], [2.174, 0.802, 6.841], [5.527, 6.773, 11.268], [5.979, 4.816, 6.557], [10.334, 9.829, 8.436], [5.356, 10.391, 7.726], [4.13, 4.898, 9.154], [1.809, 9.721, 6.813], [0.626, 4.372, 13.419], [3.922, 0.04, 15.488], [3.577, 0.885, 6.021], [9.224, 0.976, 10.472], [6.091, 5.596, 12.184], [10.308, 7.231, 11.8], [8.545, 7.534, 8.407], [7.677, 5.563, 21.773], [5.944, 4.083, 19.676], [2.425, 6.682, 22.07], [2.393, 6.789, 19.98], [0.175, 9.761, 14.95], [9.427, 1.431, 22.071], [0.509, 4.389, 17.885], [7.675, 8.089, 21.581], [5.915, 6.926, 19.97], [4.175, 4.098, 23.17], [4.167, 2.842, 21.587], [5.926, 8.055, 23.533], [2.425, 1.433, 22.071], [9.37, 4.337, 19.852], [5.927, 6.681, 22.065], [4.174, 9.348, 23.168], [2.428, 5.248, 23.6], [7.593, 2.79, 12.7], [7.96, 9.895, 18.43], [0.672, 8.089, 21.584], [7.467, 8.076, 19.325], [2.275, 0.39, 18.279], [4.26, 3.022, 19.455], [5.928, 5.247, 23.593], [0.673, 2.839, 21.588], [3.077, 7.192, 14.21], [6.031, 0.442, 18.072], [5.926, 1.431, 22.07], [9.426, 2.804, 23.541], [2.423, 8.055, 23.539], [5.925, 10.495, 23.596], [2.426, 10.497, 23.597], [4.175, 0.316, 21.777], [7.675, 2.839, 21.585], [3.676, 6.906, 17.728], [9.485, 5.729, 18.338], [7.627, 3.189, 19.461], [8.157, 3.151, 16.01], [4.159, 7.813, 19.369], [0.339, 9.791, 18.445], [4.191, 1.483, 17.97], [0.675, 9.344, 23.168], [7.676, 9.343, 23.166], [9.426, 10.494, 23.598], [2.479, 4.518, 15.971], [0.782, 1.747, 17.897], [7.96, 6.958, 17.859], [9.461, 0.683, 17.979], [9.454, 7.206, 19.91], [7.676, 0.314, 21.779], [0.674, 3.112, 19.454], [2.395, 5.391, 17.894], [9.425, 8.052, 23.536], [0.881, 8.121, 19.473], [0.721, 6.859, 17.95], [7.677, 4.097, 23.166], [6.002, 1.53, 19.861], [9.425, 5.246, 23.595], [8.212, 10.379, 13.947], [0.676, 4.096, 23.172], [2.406, 1.644, 19.943], [5.925, 2.806, 23.538], [5.831, 8.022, 14.093], [0.676, 0.312, 21.778], [0.678, 5.561, 21.779], [2.424, 2.806, 23.543], [9.428, 6.68, 22.066], [4.167, 8.091, 21.583], [2.464, 4.147, 19.54], [4.175, 5.565, 21.778], [3.582, 1.584, 15.15], [9.399, 1.696, 19.754], [2.366, 5.238, 14.108], [2.899, 9.984, 16.593], [1.216, 8.251, 14.438], [5.584, 9.191, 18.853], [4.206, 3.294, 15.913], [8.896, 4.63, 14.876], [8.177, 4.248, 17.614], [6.209, 3.901, 13.244], [0.341, 2.134, 11.648], [6.411, 9.862, 14.2], [2.246, 2.63, 12.096], [7.541, 1.866, 17.715], [6.304, 3.255, 15.326], [4.185, 4.129, 17.724], [2.655, 9.289, 19.42], [2.522, 6.917, 11.237], [8.027, 0.92, 12.186], [0.604, 6.381, 14.885], [5.517, 0.004, 15.995], [10.073, 1.387, 13.316]]}, "structure_after_r2SCAN": {"cell_angstrom": [10.5, 10.5, 29.0], "elements": "O O O O Si O O Si Si Si O O Si O O O O Si Si O O O O O Si Si O Si O O O O O Si Si Si O Si Si Si Si O O O O O O Si O O O O O O O O O O Si Si Si O O Si O O Si O O O Si O O O Hf O O Hf O O O Hf O O Hf O Hf Hf O O O O Hf Hf Hf O O O Hf Hf O O O O O O O Hf Hf Hf Hf O O Hf Hf O O O O Hf O O Hf Hf O Hf O Hf O O O Hf O O O O O O Hf O O O O O Zr O Mg O Zr O O Zr Zr Mg O O O O O Mg Mg O O O", "tags": "01001011111001110110111010011010100000000111001001101010000100000110111021211212122221222112111221122222221111111222111112112112121212122222121111111111111111111111", "positions_angstrom": [[6.782, 2.084, 7.64], [6.775, 7.554, 10.514], [2.41, 1.189, 8.438], [6.141, 0.869, 5.4], [10.092, 5.197, 13.957], [6.708, 7.78, 6.669], [4.404, 7.564, 11.953], [9.747, 0.075, 14.39], [10.117, 5.052, 9.888], [4.418, 7.817, 13.632], [3.921, 9.362, 13.914], [4.824, 8.987, 5.521], [7.979, 6.825, 7.087], [4.976, 2.594, 11.963], [4.648, 6.185, 9.958], [0.62, 6.149, 10.668], [10.348, 5.186, 8.322], [2.533, 0.322, 9.839], [8.279, 7.231, 9.986], [9.706, 1.882, 8.043], [1.31, 0.728, 10.737], [9.332, 8.056, 10.933], [8.623, 5.65, 10.195], [5.014, 4.557, 7.837], [5.264, 1.034, 11.304], [10.426, 5.354, 6.707], [1.465, 5.712, 6.255], [3.548, 3.477, 11.581], [2.29, 9.252, 9.396], [2.702, 5.34, 8.533], [10.381, 3.616, 10.466], [10.083, 3.88, 6.15], [9.371, 1.042, 15.729], [9.359, 0.531, 8.877], [7.016, 2.098, 6.027], [4.957, 0.007, 6.129], [5.346, 5.989, 5.579], [6.513, 0.741, 8.497], [1.21, 9.049, 8.161], [5.143, 7.518, 6.188], [9.977, 2.309, 6.496], [4.376, 4.069, 14.011], [1.2, 7.789, 12.424], [3.149, 5.026, 11.966], [9.336, 6.486, 6.211], [7.905, 10.429, 8.516], [3.892, 0.435, 10.705], [2.366, 6.455, 7.406], [0.948, 1.643, 6.161], [6.112, 0.19, 12.35], [6.177, 1.246, 9.983], [7.331, 5.355, 7.276], [9.492, 6.252, 12.848], [8.602, 1.874, 5.687], [3.862, 3.562, 9.986], [1.222, 7.476, 7.951], [6.362, 3.542, 5.627], [3.753, 7.246, 7.052], [2.174, 0.802, 6.841], [5.601, 6.673, 11.206], [5.979, 4.816, 6.557], [10.334, 9.829, 8.436], [5.356, 10.391, 7.726], [4.13, 4.898, 9.154], [1.809, 9.721, 6.813], [0.608, 4.122, 13.258], [4.046, -0.258, 15.304], [3.577, 0.885, 6.021], [9.274, 0.941, 10.465], [6.164, 5.421, 12.011], [10.373, 7.143, 11.802], [8.545, 7.534, 8.407], [7.852, 5.057, 21.542], [6.111, 3.592, 19.474], [2.6, 6.176, 21.839], [2.569, 6.3, 19.726], [0.239, 9.465, 14.916], [9.602, 0.925, 21.84], [0.691, 3.964, 17.703], [7.849, 7.584, 21.35], [6.098, 6.466, 19.73], [4.35, 3.593, 22.939], [4.342, 2.336, 21.356], [6.1, 7.549, 23.302], [2.599, 0.928, 21.84], [9.551, 3.885, 19.658], [6.102, 6.175, 21.834], [4.349, 8.842, 22.936], [2.602, 4.742, 23.368], [7.721, 2.598, 12.696], [8.117, 9.464, 18.192], [0.847, 7.583, 21.352], [7.637, 7.631, 19.083], [2.41, -0.057, 18.072], [4.42, 2.543, 19.25], [6.103, 4.741, 23.362], [0.848, 2.334, 21.357], [3.175, 6.904, 14.174], [6.196, 0.01, 17.857], [6.101, 0.926, 21.838], [9.601, 2.298, 23.31], [2.598, 7.55, 23.308], [6.1, 9.99, 23.365], [2.601, 9.992, 23.366], [4.35, -0.189, 21.546], [7.85, 2.333, 21.354], [3.865, 6.463, 17.491], [9.665, 5.3, 18.141], [7.806, 2.731, 19.26], [8.252, 2.809, 15.825], [4.352, 7.364, 19.129], [0.49, 9.361, 18.273], [4.334, 1.032, 17.768], [0.85, 8.838, 22.937], [7.851, 8.838, 22.935], [9.601, 9.988, 23.367], [2.586, 4.149, 15.808], [0.934, 1.31, 17.671], [8.161, 6.543, 17.614], [9.619, 0.244, 17.736], [9.626, 6.74, 19.69], [7.851, -0.192, 21.548], [0.83, 2.657, 19.245], [2.563, 4.979, 17.785], [9.599, 7.547, 23.305], [1.056, 7.682, 19.255], [0.892, 6.447, 17.726], [7.852, 3.592, 22.935], [6.153, 1.036, 19.648], [9.599, 4.741, 23.364], [8.35, 10.07, 13.752], [0.851, 3.59, 22.941], [2.562, 1.157, 19.726], [6.099, 2.301, 23.306], [5.929, 7.696, 14.039], [0.851, -0.193, 21.547], [0.852, 5.056, 21.548], [2.599, 2.3, 23.312], [9.602, 6.174, 21.835], [4.342, 7.586, 21.352], [2.624, 3.663, 19.38], [4.349, 5.059, 21.547], [3.681, 1.274, 14.966], [9.552, 1.227, 19.52], [2.426, 4.957, 14.004], [3.011, 9.589, 16.346], [1.368, 7.993, 14.467], [5.761, 8.717, 18.564], [4.322, 2.975, 15.728], [8.917, 4.405, 14.743], [8.348, 3.831, 17.448], [6.375, 3.795, 13.183], [0.427, 2.166, 11.717], [6.548, 9.54, 14.02], [2.386, 2.59, 12.158], [7.665, 1.462, 17.499], [6.395, 2.996, 15.199], [4.321, 3.71, 17.562], [2.829, 8.814, 19.165], [2.577, 6.838, 11.231], [8.118, 0.744, 12.095], [0.706, 6.078, 14.775], [5.642, -0.32, 15.785], [10.214, 1.151, 13.259]]}, "run_times": ["melt and quench of 2 cells with the learned potential PET-MAD, 64 runs (164 atoms): 2,145 to 4,724 s each on 4 vCPUs (AMD EPYC, Intel Xeon).", "r²SCAN relaxation, 127 runs (164 atoms): 98 to 1,416 s each on 16 vCPUs (AMD EPYC, Intel Xeon).", "HSE06 single point, 4 runs (164 atoms): 370 to 740 s each on 16 vCPUs (AMD EPYC, Intel Xeon)."]}